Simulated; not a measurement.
{"material": "amorphous Al₀.₅Sn₀.₅O₁.₅N₀.₁₇ on 4H-SiC", "family": "amorphous insulators on GaN and silicon carbide", "design": {"channel": "4H-SiC", "host": "Sn", "guest": "Al", "share": 0.5, "nitrogen": 0.1}, "what": "one periodic stack of amorphous Al₀.₅Sn₀.₅O₁.₅N₀.₁₇ and 4H-SiC(0001), with two interfaces", "formula": "Al20Sn20C120H24N8O70Si120", "method": "Quenched from the melt with the learned potential PET-MAD, and partly relaxed in r²SCAN with the channel's inner planes held. The barriers use this stack's line-up, HSE06 edges for the channel, and dielectric-dependent PBE0 edges for the vibrating glass. The channel is two mirrored halves, whose backs are capped with hydrogen and face each other across a gap.", "check_against_measurements": {"summary": "Barriers for holes were compared with 18 photoemission values from three groups, mostly of simple oxides on GaN. A change of insulator within one group's values was 0.63 eV off, against 1.03 eV for predicting no change, but among the metal oxides alone it was hardly better than predicting no change. Barriers for electrons failed the same check (1.6 eV off, no better than no change), and oxynitrides, the interface's own dipole and the other properties are unchecked.", "properties": {"barrier for holes": {"bar": "missed, with an error in a change of 0.63 eV, where 0.5 was allowed and predicting no change gives 1.03", "least_change_taken_as_resolved": "0.65 eV"}}, "failed": {"barrier for electrons": "an error in a change of 1.63 eV, against a bar of 0.50 and 1.60 for predicting no change"}}, "caveats": ["By our own rule, a cell is partly crystallised if its cations' strongest Bragg peak is over half a perfect crystal's. Glassy ones have 0.15 to 0.4 of it, and some lie between.", "The hybrid's gaps of these glasses can miss those of real films by about 2 eV either way. Silica's is 9.9 eV against a measured 8.9 (Afanas'ev and Stesmans, 2000), and MgO's barriers on GaN are 2.3 eV for holes and 0.1 for electrons, against a measured 1.2 and 2.8 (Supardan and colleagues, 2019)."], "caution": "Some of these results are doubtful; see the notes after them.", "against_photoemission": "This very pair wasn't compared. In the check's Al₂O₃ on 4H-SiC, the insulator's conduction edge over the channel's valence edge is 0.82 eV below one group's measured value, and the barrier for holes is 0.71 eV above one group's measured value. In the check's Al₂Hf₂O₇ on 4H-SiC, the insulator's conduction edge over the channel's valence edge is 0.24 eV below one group's measured value, and the barrier for holes is 1.01 eV above one group's measured value. Nitrogen moves the valence edge, and this design may miss by another amount.", "quench_ps": 13.8, "partly_crystallised": false, "strongest_bragg_peak_of_the_cations": 0.245, "barriers_ev": {"electrons": -1.136, "holes": 1.759}, "r2scan_gap_at_one_k_point_ev": 0.79, "largest_force_left_ev_angstrom": 0.083, "structure_from_learned_potential": {"lattice_angstrom": [[9.228, 5.328, 0.0], [-9.228, 5.328, 0.0], [0.0, 0.0, 45.344]], "sites_fractional": [["Si", 0.9939, 0.5014, 0.6062], ["Si", 0.1681, 0.8364, 0.6036], ["Si", 0.0001, 0.0046, 0.6035], ["Si", 0.1643, 0.3363, 0.6051], ["Si", 0.3356, 0.6757, 0.6059], ["Si", 0.33, 0.1711, 0.6052], ["Si", 0.5045, 0.511, 0.6047], ["Si", 0.6692, 0.8428, 0.6026], ["Si", 0.497, 0.0044, 0.6053], ["Si", 0.6613, 0.3335, 0.6051], ["Si", 0.8325, 0.6708, 0.6031], ["Si", 0.8359, 0.1722, 0.606], ["C", 0.1643, 0.667, 0.5916], ["C", 0.3326, 0.0053, 0.5902], ["C", 0.166, 0.1719, 0.5902], ["C", 0.3321, 0.5049, 0.5918], ["C", 0.4991, 0.8394, 0.5901], ["C", 0.4983, 0.3379, 0.5913], ["C", 0.6678, 0.674, 0.5894], ["C", 0.8366, 0.0087, 0.5901], ["C", 0.6673, 0.169, 0.5917], ["C", 0.829, 0.5, 0.5907], ["C", 0.0018, 0.8379, 0.5902], ["C", 0.9994, 0.3376, 0.5914], ["Si", 0.1661, 0.6662, 0.5495], ["Si", 0.3333, 0.0011, 0.549], ["Si", 0.1669, 0.1677, 0.5489], ["Si", 0.3328, 0.5008, 0.5496], ["Si", 0.4993, 0.8343, 0.5489], ["Si", 0.4997, 0.3341, 0.5494], ["Si", 0.6665, 0.6674, 0.5485], ["Si", 0.8341, 0.0021, 0.5488], ["Si", 0.6669, 0.1667, 0.5495], ["Si", 0.8323, 0.4994, 0.5492], ["Si", 0.0006, 0.8344, 0.5487], ["Si", 0.9998, 0.334, 0.5494], ["C", 0.1667, 0.5, 0.5351], ["C", 0.3333, 0.8333, 0.5351], ["C", 0.1667, 1.0, 0.5351], ["C", 0.3333, 0.3333, 0.5351], ["C", 0.5, 0.6667, 0.5351], ["C", 0.5, 0.1667, 0.5351], ["C", 0.6667, 0.5, 0.5351], ["C", 0.8333, 0.8333, 0.5351], ["C", 0.6667, 1.0, 0.5351], ["C", 0.8333, 0.3333, 0.5351], ["C", 0.0, 0.6667, 0.5351], ["C", 0.0, 0.1667, 0.5351], ["Si", 0.1667, 0.5, 0.4933], ["Si", 0.3333, 0.8333, 0.4933], ["Si", 0.1667, 1.0, 0.4933], ["Si", 0.3333, 0.3333, 0.4933], ["Si", 0.5, 0.6667, 0.4933], ["Si", 0.5, 0.1667, 0.4933], ["Si", 0.6667, 0.5, 0.4933], ["Si", 0.8333, 0.8333, 0.4933], ["Si", 0.6667, 1.0, 0.4933], ["Si", 0.8333, 0.3333, 0.4933], ["Si", 0.0, 0.6667, 0.4933], ["Si", 0.0, 0.1667, 0.4933], ["C", 0.1667, 0.6667, 0.4794], ["C", 0.3333, 0.0, 0.4794], ["C", 0.1667, 0.1667, 0.4794], ["C", 0.3333, 0.5, 0.4794], ["C", 0.5, 0.8333, 0.4794], ["C", 0.5, 0.3333, 0.4794], ["C", 0.6667, 0.6667, 0.4794], ["C", 0.8333, 0.0, 0.4794], ["C", 0.6667, 0.1667, 0.4794], ["C", 0.8333, 0.5, 0.4794], ["C", 0.0, 0.8333, 0.4794], ["C", 0.0, 0.3333, 0.4794], ["Si", 0.1667, 0.6667, 0.4378], ["Si", 0.3333, 0.0, 0.4378], ["Si", 0.1667, 0.1667, 0.4378], ["Si", 0.3333, 0.5, 0.4378], ["Si", 0.5, 0.8333, 0.4378], ["Si", 0.5, 0.3333, 0.4378], ["Si", 0.6667, 0.6667, 0.4378], ["Si", 0.8333, 0.0, 0.4378], ["Si", 0.6667, 0.1667, 0.4378], ["Si", 0.8333, 0.5, 0.4378], ["Si", 0.0, 0.8333, 0.4378], ["Si", 0.0, 0.3333, 0.4378], ["C", 1.0, 0.5, 0.424], ["C", 0.1667, 0.8333, 0.424], ["C", 0.0, 0.0, 0.424], ["C", 0.1667, 0.3333, 0.424], ["C", 0.3333, 0.6667, 0.424], ["C", 0.3333, 0.1667, 0.424], ["C", 0.5, 0.5, 0.424], ["C", 0.6667, 0.8333, 0.424], ["C", 0.5, 1.0, 0.424], ["C", 0.6667, 0.3333, 0.424], ["C", 0.8333, 0.6667, 0.424], ["C", 0.8333, 0.1667, 0.424], ["Si", 1.0, 0.5, 0.3823], ["Si", 0.1667, 0.8333, 0.3823], ["Si", 0.0, 0.0, 0.3823], ["Si", 0.1667, 0.3333, 0.3823], ["Si", 0.3333, 0.6667, 0.3823], ["Si", 0.3333, 0.1667, 0.3823], ["Si", 0.5, 0.5, 0.3823], ["Si", 0.6667, 0.8333, 0.3823], ["Si", 0.5, 1.0, 0.3823], ["Si", 0.6667, 0.3333, 0.3823], ["Si", 0.8333, 0.6667, 0.3823], ["Si", 0.8333, 0.1667, 0.3823], ["C", 0.1667, 0.6667, 0.3683], ["C", 0.3333, 0.0, 0.3683], ["C", 0.1667, 0.1667, 0.3683], ["C", 0.3333, 0.5, 0.3683], ["C", 0.5, 0.8333, 0.3683], ["C", 0.5, 0.3333, 0.3683], ["C", 0.6667, 0.6667, 0.3683], ["C", 0.8333, 0.0, 0.3683], ["C", 0.6667, 0.1667, 0.3683], ["C", 0.8333, 0.5, 0.3683], ["C", 0.0, 0.8333, 0.3683], ["C", 0.0, 0.3333, 0.3683], ["H", 0.1667, 0.6667, 0.3447], ["H", 0.3333, 0.0, 0.3447], ["H", 0.1667, 0.1667, 0.3447], ["H", 0.3333, 0.5, 0.3447], ["H", 0.5, 0.8333, 0.3447], ["H", 0.5, 0.3333, 0.3447], ["H", 0.6667, 0.6667, 0.3447], ["H", 0.8333, 0.0, 0.3447], ["H", 0.6667, 0.1667, 0.3447], ["H", 0.8333, 0.5, 0.3447], ["H", 0.0, 0.8333, 0.3447], ["H", 0.0, 0.3333, 0.3447], ["Si", 0.0004, 0.4988, 0.9989], ["Si", 0.17, 0.8365, 0.999], ["Si", 0.003, 0.002, 0.0005], ["Si", 0.1721, 0.3391, 0.9984], ["Si", 0.3372, 0.6717, 0.9988], ["Si", 0.334, 0.1651, 0.9998], ["Si", 0.5036, 0.5039, 0.002], ["Si", 0.6733, 0.8366, 0.0009], ["Si", 0.5005, 0.9995, 0.9997], ["Si", 0.6637, 0.3297, 0.9976], ["Si", 0.8366, 0.6678, 0.9995], ["Si", 0.8351, 0.1668, 0.9998], ["C", 0.1681, 0.6683, 0.0127], ["C", 0.3346, 0.0004, 0.0144], ["C", 0.1711, 0.1716, 0.0135], ["C", 0.3363, 0.5044, 0.0136], ["C", 0.504, 0.8346, 0.0136], ["C", 0.5001, 0.3335, 0.0132], ["C", 0.6705, 0.6688, 0.0148], ["C", 0.8361, 0.0016, 0.015], ["C", 0.6673, 0.167, 0.0133], ["C", 0.8325, 0.4977, 0.0125], ["C", 0.0037, 0.8334, 0.0138], ["C", 0.0035, 0.3347, 0.0132], ["Si", 0.1668, 0.6672, 0.0548], ["Si", 0.3331, 0.9999, 0.0555], ["Si", 0.1676, 0.168, 0.0551], ["Si", 0.3334, 0.5008, 0.0553], ["Si", 0.5007, 0.8336, 0.0552], ["Si", 0.5, 0.3329, 0.0552], ["Si", 0.6676, 0.6673, 0.0559], ["Si", 0.8336, 0.0002, 0.0558], ["Si", 0.6667, 0.1669, 0.0549], ["Si", 0.833, 0.4992, 0.0546], ["Si", 0.0009, 0.8331, 0.0552], ["Si", 0.0008, 0.3335, 0.055], ["C", 0.1667, 0.5, 0.0693], ["C", 0.3333, 0.8333, 0.0693], ["C", 0.1667, 1.0, 0.0693], ["C", 0.3333, 0.3333, 0.0693], ["C", 0.5, 0.6667, 0.0693], ["C", 0.5, 0.1667, 0.0693], ["C", 0.6667, 0.5, 0.0693], ["C", 0.8333, 0.8333, 0.0693], ["C", 0.6667, 1.0, 0.0693], ["C", 0.8333, 0.3333, 0.0693], ["C", 0.0, 0.6667, 0.0693], ["C", 0.0, 0.1667, 0.0693], ["Si", 0.1667, 0.5, 0.1111], ["Si", 0.3333, 0.8333, 0.1111], ["Si", 0.1667, 1.0, 0.1111], ["Si", 0.3333, 0.3333, 0.1111], ["Si", 0.5, 0.6667, 0.1111], ["Si", 0.5, 0.1667, 0.1111], ["Si", 0.6667, 0.5, 0.1111], ["Si", 0.8333, 0.8333, 0.1111], ["Si", 0.6667, 1.0, 0.1111], ["Si", 0.8333, 0.3333, 0.1111], ["Si", 0.0, 0.6667, 0.1111], ["Si", 0.0, 0.1667, 0.1111], ["C", 0.1667, 0.6667, 0.125], ["C", 0.3333, 0.0, 0.125], ["C", 0.1667, 0.1667, 0.125], ["C", 0.3333, 0.5, 0.125], ["C", 0.5, 0.8333, 0.125], ["C", 0.5, 0.3333, 0.125], ["C", 0.6667, 0.6667, 0.125], ["C", 0.8333, 0.0, 0.125], ["C", 0.6667, 0.1667, 0.125], ["C", 0.8333, 0.5, 0.125], ["C", 0.0, 0.8333, 0.125], ["C", 0.0, 0.3333, 0.125], ["Si", 0.1667, 0.6667, 0.1666], ["Si", 0.3333, 0.0, 0.1666], ["Si", 0.1667, 0.1667, 0.1666], ["Si", 0.3333, 0.5, 0.1666], ["Si", 0.5, 0.8333, 0.1666], ["Si", 0.5, 0.3333, 0.1666], ["Si", 0.6667, 0.6667, 0.1666], ["Si", 0.8333, 0.0, 0.1666], ["Si", 0.6667, 0.1667, 0.1666], ["Si", 0.8333, 0.5, 0.1666], ["Si", 0.0, 0.8333, 0.1666], ["Si", 0.0, 0.3333, 0.1666], ["C", 1.0, 0.5, 0.1803], ["C", 0.1667, 0.8333, 0.1803], ["C", 0.0, 0.0, 0.1803], ["C", 0.1667, 0.3333, 0.1803], ["C", 0.3333, 0.6667, 0.1803], ["C", 0.3333, 0.1667, 0.1803], ["C", 0.5, 0.5, 0.1803], ["C", 0.6667, 0.8333, 0.1803], ["C", 0.5, 1.0, 0.1803], ["C", 0.6667, 0.3333, 0.1803], ["C", 0.8333, 0.6667, 0.1803], ["C", 0.8333, 0.1667, 0.1803], ["Si", 1.0, 0.5, 0.2221], ["Si", 0.1667, 0.8333, 0.2221], ["Si", 0.0, 0.0, 0.2221], ["Si", 0.1667, 0.3333, 0.2221], ["Si", 0.3333, 0.6667, 0.2221], ["Si", 0.3333, 0.1667, 0.2221], ["Si", 0.5, 0.5, 0.2221], ["Si", 0.6667, 0.8333, 0.2221], ["Si", 0.5, 1.0, 0.2221], ["Si", 0.6667, 0.3333, 0.2221], ["Si", 0.8333, 0.6667, 0.2221], ["Si", 0.8333, 0.1667, 0.2221], ["C", 0.1667, 0.6667, 0.236], ["C", 0.3333, 0.0, 0.236], ["C", 0.1667, 0.1667, 0.236], ["C", 0.3333, 0.5, 0.236], ["C", 0.5, 0.8333, 0.236], ["C", 0.5, 0.3333, 0.236], ["C", 0.6667, 0.6667, 0.236], ["C", 0.8333, 0.0, 0.236], ["C", 0.6667, 0.1667, 0.236], ["C", 0.8333, 0.5, 0.236], ["C", 0.0, 0.8333, 0.236], ["C", 0.0, 0.3333, 0.236], ["H", 0.1667, 0.6667, 0.2596], ["H", 0.3333, 0.0, 0.2596], ["H", 0.1667, 0.1667, 0.2596], ["H", 0.3333, 0.5, 0.2596], ["H", 0.5, 0.8333, 0.2596], ["H", 0.5, 0.3333, 0.2596], ["H", 0.6667, 0.6667, 0.2596], ["H", 0.8333, 0.0, 0.2596], ["H", 0.6667, 0.1667, 0.2596], ["H", 0.8333, 0.5, 0.2596], ["H", 0.0, 0.8333, 0.2596], ["H", 0.0, 0.3333, 0.2596], ["Al", 0.7814, 0.4093, 0.8892], ["Sn", 0.279, 0.922, 0.8359], ["O", 0.6946, 0.8385, 0.964], ["Sn", 0.8174, 0.3457, 0.6687], ["O", 0.2346, 0.7286, 0.6966], ["O", 0.1644, 0.0294, 0.9083], ["O", 0.9664, 0.3356, 0.6984], ["O", 0.181, 0.1172, 0.7521], ["Sn", 0.3292, 0.2729, 0.7288], ["Sn", 0.2073, 0.212, 0.8878], ["O", 0.3292, 0.9971, 0.6857], ["O", 0.4179, 0.5797, 0.6946], ["O", 0.7014, 0.9843, 0.8626], ["N", 0.3264, 0.1747, 0.6434], ["O", 0.755, 0.4112, 0.8509], ["O", 0.4863, 0.392, 0.7544], ["Al", 0.1527, 0.0018, 0.9457], ["O", 0.8511, 0.1892, 0.6435], ["O", 0.0666, 0.7536, 0.849], ["O", 0.8566, 0.0133, 0.9118], ["Al", 0.8974, 0.7541, 0.7666], ["O", 0.7106, 0.3327, 0.7468], ["O", 0.8662, 0.8266, 0.8008], ["Sn", 0.5509, 0.0183, 0.8772], ["Sn", 0.3869, 0.4531, 0.9294], ["O", 0.976, 0.5556, 0.7258], ["O", 0.774, 0.6301, 0.743], ["O", 0.8316, 0.7954, 0.8715], ["O", 0.4173, 0.9779, 0.9132], ["N", 0.2147, 0.4123, 0.9023], ["Sn", 0.6308, 0.0216, 0.7173], ["O", 0.7704, 0.4893, 0.6886], ["Sn", 0.5017, 0.1903, 0.9306], ["O", 0.0037, 0.0109, 0.6398], ["Sn", 1.0, 0.1858, 0.6752], ["Al", 0.5557, 0.2874, 0.7717], ["O", 0.6412, 0.3141, 0.9621], ["N", 0.4688, 0.1006, 0.8474], ["O", 0.4517, 0.2916, 0.693], ["O", 0.3678, 0.5703, 0.7987], ["O", 0.2072, 0.3098, 0.6989], ["Al", 0.3434, 0.8485, 0.6651], ["O", 0.0302, 0.088, 0.8601], ["O", 0.1847, 0.8555, 0.9615], ["O", 0.4867, 0.8296, 0.7415], ["O", 0.9152, 0.6247, 0.7958], ["Sn", 0.1509, 0.9824, 0.6651], ["O", 0.8346, 0.1529, 0.9644], ["Al", 0.8669, 0.9102, 0.7096], ["O", 0.1853, 0.022, 0.8118], ["Sn", 0.1001, 0.4695, 0.9308], ["O", 0.6809, 0.2447, 0.7984], ["O", 0.1595, 0.329, 0.6424], ["O", 0.8371, 0.6749, 0.6379], ["O", 0.3242, 0.1478, 0.963], ["Sn", 0.4426, 0.4653, 0.8225], ["O", 0.3369, 0.6863, 0.9628], ["O", 0.8701, 0.9012, 0.748], ["Al", 0.8307, 0.665, 0.6748], ["Sn", 0.4378, 0.7697, 0.7846], ["Sn", 0.2415, 0.9855, 0.7702], ["O", 0.9945, 0.4942, 0.963], ["O", 0.9883, 0.1449, 0.8006], ["Sn", 0.0803, 0.5856, 0.7986], ["O", 0.6454, 0.3096, 0.6416], ["O", 0.3534, 0.7058, 0.6417], ["O", 0.6828, 0.8675, 0.6376], ["N", 0.005, 0.0032, 0.9639], ["N", 0.4193, 0.3061, 0.9075], ["O", 0.824, 0.6688, 0.964], ["O", 0.2137, 0.6832, 0.9154], ["O", 0.628, 0.8926, 0.801], ["O", 0.4795, 0.0085, 0.6413], ["O", 0.662, 0.2234, 0.9011], ["Al", 0.854, 0.0138, 0.9484], ["O", 0.3417, 0.8049, 0.8609], ["Al", 0.7853, 0.4937, 0.7278], ["O", 0.1933, 0.3691, 0.9621], ["O", 0.0426, 0.0375, 0.6946], ["Al", 0.1119, 0.1384, 0.8245], ["Al", 0.0582, 0.451, 0.7319], ["O", 0.0075, 0.7865, 0.6885], ["Sn", 0.8204, 0.9816, 0.7832], ["N", 0.2646, 0.806, 0.7943], ["Al", 0.8502, 0.9713, 0.8759], ["Al", 0.0925, 0.7339, 0.715], ["Sn", 0.5595, 0.7186, 0.6657], ["Al", 0.6739, 0.6277, 0.8847], ["O", 0.7439, 0.5368, 0.9041], ["N", 0.6179, 0.59, 0.8458], ["O", 0.1818, 0.8385, 0.64], ["Sn", 0.1423, 0.6338, 0.8724], ["O", 0.237, 0.5652, 0.741], ["O", 0.502, 0.8573, 0.6876], ["O", 0.081, 0.817, 0.749], ["O", 0.9749, 0.4912, 0.642], ["O", 0.5203, 0.5271, 0.9654], ["Sn", 0.8394, 0.6831, 0.834], ["Al", 0.4779, 0.162, 0.6678], ["Al", 0.61, 0.2741, 0.8309], ["O", 0.4436, 0.1042, 0.7583], ["O", 0.8071, 0.0322, 0.6984], ["Al", 0.6821, 0.6749, 0.9474], ["O", 0.4802, 0.9858, 0.9642], ["N", 0.5164, 0.5329, 0.6419], ["Sn", 0.3568, 0.3763, 0.6657], ["O", 0.1056, 0.5123, 0.836], ["O", 0.2658, 0.2947, 0.8411], ["O", 0.5117, 0.3329, 0.8076], ["O", 0.6362, 0.1762, 0.6904], ["O", 0.5764, 0.6481, 0.9149], ["Al", 0.3331, 0.8332, 0.9416], ["O", 0.971, 0.4665, 0.8956], ["Al", 0.3608, 0.6873, 0.7149], ["O", 0.7653, 0.1064, 0.7543], ["O", 0.9881, 0.4044, 0.7703], ["O", 0.7423, 0.7543, 0.6891], ["Al", 0.8001, 0.2717, 0.7709]]}, "structure_after_r2scan": {"lattice_angstrom": [[9.228, 5.328, 0.0], [-9.228, 5.328, 0.0], [0.0, 0.0, 45.344]], "sites_fractional": [["Si", 0.9935, 0.496, 0.6061], ["Si", 0.1673, 0.8301, 0.6034], ["Si", 0.9994, 0.0001, 0.6036], ["Si", 0.1642, 0.3313, 0.6053], ["Si", 0.3352, 0.6698, 0.6054], ["Si", 0.3292, 0.1647, 0.605], ["Si", 0.5037, 0.5039, 0.6044], ["Si", 0.6687, 0.8372, 0.6027], ["Si", 0.4967, 0.9984, 0.6048], ["Si", 0.6607, 0.3276, 0.605], ["Si", 0.8323, 0.6658, 0.6034], ["Si", 0.8354, 0.1665, 0.6052], ["C", 0.1639, 0.662, 0.5916], ["C", 0.3319, 0.9997, 0.5902], ["C", 0.1654, 0.1671, 0.5905], ["C", 0.3319, 0.4999, 0.592], ["C", 0.4993, 0.8344, 0.5901], ["C", 0.4976, 0.332, 0.5913], ["C", 0.6676, 0.669, 0.5897], ["C", 0.8356, 0.003, 0.5902], ["C", 0.6668, 0.1642, 0.5916], ["C", 0.8286, 0.4958, 0.591], ["C", 0.0012, 0.8336, 0.5906], ["C", 0.9996, 0.3331, 0.5914], ["Si", 0.166, 0.6652, 0.5493], ["Si", 0.3331, 0.0002, 0.5488], ["Si", 0.1667, 0.1669, 0.5489], ["Si", 0.3326, 0.4999, 0.5495], ["Si", 0.4995, 0.8335, 0.5488], ["Si", 0.4996, 0.333, 0.5492], ["Si", 0.6665, 0.6667, 0.5486], ["Si", 0.834, 0.0011, 0.5486], ["Si", 0.6669, 0.1659, 0.5493], ["Si", 0.8321, 0.4986, 0.5492], ["Si", 0.0006, 0.8338, 0.5488], ["Si", 0.0001, 0.3333, 0.5493], ["C", 0.1667, 0.5, 0.5351], ["C", 0.3333, 0.8333, 0.5351], ["C", 0.1667, 1.0, 0.5351], ["C", 0.3333, 0.3333, 0.5351], ["C", 0.5, 0.6667, 0.5351], ["C", 0.5, 0.1667, 0.5351], ["C", 0.6667, 0.5, 0.5351], ["C", 0.8333, 0.8333, 0.5351], ["C", 0.6667, 1.0, 0.5351], ["C", 0.8333, 0.3333, 0.5351], ["C", 0.0, 0.6667, 0.5351], ["C", 0.0, 0.1667, 0.5351], ["Si", 0.1667, 0.5, 0.4933], ["Si", 0.3333, 0.8333, 0.4933], ["Si", 0.1667, 1.0, 0.4933], ["Si", 0.3333, 0.3333, 0.4933], ["Si", 0.5, 0.6667, 0.4933], ["Si", 0.5, 0.1667, 0.4933], ["Si", 0.6667, 0.5, 0.4933], ["Si", 0.8333, 0.8333, 0.4933], ["Si", 0.6667, 1.0, 0.4933], ["Si", 0.8333, 0.3333, 0.4933], ["Si", 0.0, 0.6667, 0.4933], ["Si", 0.0, 0.1667, 0.4933], ["C", 0.1667, 0.6667, 0.4794], ["C", 0.3333, 0.0, 0.4794], ["C", 0.1667, 0.1667, 0.4794], ["C", 0.3333, 0.5, 0.4794], ["C", 0.5, 0.8333, 0.4794], ["C", 0.5, 0.3333, 0.4794], ["C", 0.6667, 0.6667, 0.4794], ["C", 0.8333, 0.0, 0.4794], ["C", 0.6667, 0.1667, 0.4794], ["C", 0.8333, 0.5, 0.4794], ["C", 0.0, 0.8333, 0.4794], ["C", 0.0, 0.3333, 0.4794], ["Si", 0.1667, 0.6667, 0.4378], ["Si", 0.3333, 0.0, 0.4378], ["Si", 0.1667, 0.1667, 0.4378], ["Si", 0.3333, 0.5, 0.4378], ["Si", 0.5, 0.8333, 0.4378], ["Si", 0.5, 0.3333, 0.4378], ["Si", 0.6667, 0.6667, 0.4378], ["Si", 0.8333, 0.0, 0.4378], ["Si", 0.6667, 0.1667, 0.4378], ["Si", 0.8333, 0.5, 0.4378], ["Si", 0.0, 0.8333, 0.4378], ["Si", 0.0, 0.3333, 0.4378], ["C", 1.0, 0.5, 0.424], ["C", 0.1667, 0.8333, 0.424], ["C", 0.0, 0.0, 0.424], ["C", 0.1667, 0.3333, 0.424], ["C", 0.3333, 0.6667, 0.424], ["C", 0.3333, 0.1667, 0.424], ["C", 0.5, 0.5, 0.424], ["C", 0.6667, 0.8333, 0.424], ["C", 0.5, 1.0, 0.424], ["C", 0.6667, 0.3333, 0.424], ["C", 0.8333, 0.6667, 0.424], ["C", 0.8333, 0.1667, 0.424], ["Si", 1.0, 0.5, 0.3823], ["Si", 0.1667, 0.8333, 0.3823], ["Si", 0.0, 0.0, 0.3823], ["Si", 0.1667, 0.3333, 0.3823], ["Si", 0.3333, 0.6667, 0.3823], ["Si", 0.3333, 0.1667, 0.3823], ["Si", 0.5, 0.5, 0.3823], ["Si", 0.6667, 0.8333, 0.3823], ["Si", 0.5, 1.0, 0.3823], ["Si", 0.6667, 0.3333, 0.3823], ["Si", 0.8333, 0.6667, 0.3823], ["Si", 0.8333, 0.1667, 0.3823], ["C", 0.1667, 0.6667, 0.3683], ["C", 0.3333, 0.0, 0.3683], ["C", 0.1667, 0.1667, 0.3683], ["C", 0.3333, 0.5, 0.3683], ["C", 0.5, 0.8333, 0.3683], ["C", 0.5, 0.3333, 0.3683], ["C", 0.6667, 0.6667, 0.3683], ["C", 0.8333, 0.0, 0.3683], ["C", 0.6667, 0.1667, 0.3683], ["C", 0.8333, 0.5, 0.3683], ["C", 0.0, 0.8333, 0.3683], ["C", 0.0, 0.3333, 0.3683], ["H", 0.1667, 0.6667, 0.3447], ["H", 0.3333, 0.0, 0.3447], ["H", 0.1667, 0.1667, 0.3447], ["H", 0.3333, 0.5, 0.3447], ["H", 0.5, 0.8333, 0.3447], ["H", 0.5, 0.3333, 0.3447], ["H", 0.6667, 0.6667, 0.3447], ["H", 0.8333, 0.0, 0.3447], ["H", 0.6667, 0.1667, 0.3447], ["H", 0.8333, 0.5, 0.3447], ["H", 0.0, 0.8333, 0.3447], ["H", 0.0, 0.3333, 0.3447], ["Si", 0.999, 0.4962, 0.9988], ["Si", 0.168, 0.8328, 0.9996], ["Si", 0.0014, 0.0001, 0.0005], ["Si", 0.1695, 0.336, 0.9996], ["Si", 0.3353, 0.6699, 0.9994], ["Si", 0.3307, 0.1627, 0.0002], ["Si", 0.4997, 0.5012, 0.0022], ["Si", 0.6698, 0.8358, 0.0013], ["Si", 0.4994, 0.0007, 0.9997], ["Si", 0.6626, 0.3294, 0.9976], ["Si", 0.8339, 0.6659, 0.9991], ["Si", 0.8345, 0.1661, 0.9994], ["C", 0.166, 0.6656, 0.0129], ["C", 0.3329, 0.9986, 0.0143], ["C", 0.1687, 0.169, 0.0138], ["C", 0.3341, 0.5027, 0.0139], ["C", 0.5019, 0.835, 0.0134], ["C", 0.4981, 0.332, 0.013], ["C", 0.6677, 0.6674, 0.0144], ["C", 0.8343, 0.0005, 0.0146], ["C", 0.6672, 0.1668, 0.0129], ["C", 0.8316, 0.4972, 0.012], ["C", 0.0015, 0.8314, 0.0135], ["C", 0.0012, 0.3326, 0.0134], ["Si", 0.1662, 0.6665, 0.055], ["Si", 0.3329, 0.9995, 0.0556], ["Si", 0.1672, 0.1674, 0.0554], ["Si", 0.333, 0.5005, 0.0556], ["Si", 0.5004, 0.8338, 0.0554], ["Si", 0.4995, 0.3326, 0.0552], ["Si", 0.6671, 0.667, 0.0558], ["Si", 0.8334, 0.0002, 0.0557], ["Si", 0.6669, 0.1668, 0.0549], ["Si", 0.8329, 0.4991, 0.0546], ["Si", 0.0005, 0.8325, 0.0552], ["Si", 0.0001, 0.3329, 0.0551], ["C", 0.1667, 0.5, 0.0693], ["C", 0.3333, 0.8333, 0.0693], ["C", 0.1667, 1.0, 0.0693], ["C", 0.3333, 0.3333, 0.0693], ["C", 0.5, 0.6667, 0.0693], ["C", 0.5, 0.1667, 0.0693], ["C", 0.6667, 0.5, 0.0693], ["C", 0.8333, 0.8333, 0.0693], ["C", 0.6667, 1.0, 0.0693], ["C", 0.8333, 0.3333, 0.0693], ["C", 0.0, 0.6667, 0.0693], ["C", 0.0, 0.1667, 0.0693], ["Si", 0.1667, 0.5, 0.1111], ["Si", 0.3333, 0.8333, 0.1111], ["Si", 0.1667, 1.0, 0.1111], ["Si", 0.3333, 0.3333, 0.1111], ["Si", 0.5, 0.6667, 0.1111], ["Si", 0.5, 0.1667, 0.1111], ["Si", 0.6667, 0.5, 0.1111], ["Si", 0.8333, 0.8333, 0.1111], ["Si", 0.6667, 1.0, 0.1111], ["Si", 0.8333, 0.3333, 0.1111], ["Si", 0.0, 0.6667, 0.1111], ["Si", 0.0, 0.1667, 0.1111], ["C", 0.1667, 0.6667, 0.125], ["C", 0.3333, 0.0, 0.125], ["C", 0.1667, 0.1667, 0.125], ["C", 0.3333, 0.5, 0.125], ["C", 0.5, 0.8333, 0.125], ["C", 0.5, 0.3333, 0.125], ["C", 0.6667, 0.6667, 0.125], ["C", 0.8333, 0.0, 0.125], ["C", 0.6667, 0.1667, 0.125], ["C", 0.8333, 0.5, 0.125], ["C", 0.0, 0.8333, 0.125], ["C", 0.0, 0.3333, 0.125], ["Si", 0.1667, 0.6667, 0.1666], ["Si", 0.3333, 0.0, 0.1666], ["Si", 0.1667, 0.1667, 0.1666], ["Si", 0.3333, 0.5, 0.1666], ["Si", 0.5, 0.8333, 0.1666], ["Si", 0.5, 0.3333, 0.1666], ["Si", 0.6667, 0.6667, 0.1666], ["Si", 0.8333, 0.0, 0.1666], ["Si", 0.6667, 0.1667, 0.1666], ["Si", 0.8333, 0.5, 0.1666], ["Si", 0.0, 0.8333, 0.1666], ["Si", 0.0, 0.3333, 0.1666], ["C", 1.0, 0.5, 0.1803], ["C", 0.1667, 0.8333, 0.1803], ["C", 0.0, 0.0, 0.1803], ["C", 0.1667, 0.3333, 0.1803], ["C", 0.3333, 0.6667, 0.1803], ["C", 0.3333, 0.1667, 0.1803], ["C", 0.5, 0.5, 0.1803], ["C", 0.6667, 0.8333, 0.1803], ["C", 0.5, 1.0, 0.1803], ["C", 0.6667, 0.3333, 0.1803], ["C", 0.8333, 0.6667, 0.1803], ["C", 0.8333, 0.1667, 0.1803], ["Si", 1.0, 0.5, 0.2221], ["Si", 0.1667, 0.8333, 0.2221], ["Si", 0.0, 0.0, 0.2221], ["Si", 0.1667, 0.3333, 0.2221], ["Si", 0.3333, 0.6667, 0.2221], ["Si", 0.3333, 0.1667, 0.2221], ["Si", 0.5, 0.5, 0.2221], ["Si", 0.6667, 0.8333, 0.2221], ["Si", 0.5, 1.0, 0.2221], ["Si", 0.6667, 0.3333, 0.2221], ["Si", 0.8333, 0.6667, 0.2221], ["Si", 0.8333, 0.1667, 0.2221], ["C", 0.1667, 0.6667, 0.236], ["C", 0.3333, 0.0, 0.236], ["C", 0.1667, 0.1667, 0.236], ["C", 0.3333, 0.5, 0.236], ["C", 0.5, 0.8333, 0.236], ["C", 0.5, 0.3333, 0.236], ["C", 0.6667, 0.6667, 0.236], ["C", 0.8333, 0.0, 0.236], ["C", 0.6667, 0.1667, 0.236], ["C", 0.8333, 0.5, 0.236], ["C", 0.0, 0.8333, 0.236], ["C", 0.0, 0.3333, 0.236], ["H", 0.1667, 0.6667, 0.2596], ["H", 0.3333, 0.0, 0.2596], ["H", 0.1667, 0.1667, 0.2596], ["H", 0.3333, 0.5, 0.2596], ["H", 0.5, 0.8333, 0.2596], ["H", 0.5, 0.3333, 0.2596], ["H", 0.6667, 0.6667, 0.2596], ["H", 0.8333, 0.0, 0.2596], ["H", 0.6667, 0.1667, 0.2596], ["H", 0.8333, 0.5, 0.2596], ["H", 0.0, 0.8333, 0.2596], ["H", 0.0, 0.3333, 0.2596], ["Al", 0.7826, 0.3581, 0.8882], ["Sn", 0.2767, 0.8745, 0.8366], ["O", 0.6878, 0.8383, 0.9638], ["Sn", 0.8188, 0.3292, 0.6676], ["O", 0.2344, 0.7131, 0.6963], ["O", 0.1587, 0.0081, 0.9086], ["O", 0.9689, 0.3153, 0.6973], ["O", 0.1895, 0.0865, 0.7527], ["Sn", 0.3301, 0.2421, 0.7281], ["Sn", 0.2136, 0.1898, 0.8872], ["O", 0.3305, 0.9841, 0.6855], ["O", 0.4159, 0.5636, 0.6936], ["O", 0.6946, 0.9474, 0.8625], ["N", 0.3253, 0.1631, 0.6437], ["O", 0.752, 0.329, 0.8509], ["O", 0.486, 0.3515, 0.7548], ["Al", 0.1479, 0.9918, 0.9463], ["O", 0.8505, 0.177, 0.6429], ["O", 0.0618, 0.7135, 0.8497], ["O", 0.8454, 0.9878, 0.9119], ["Al", 0.8996, 0.7241, 0.7664], ["O", 0.7142, 0.3013, 0.7458], ["O", 0.8726, 0.7995, 0.8002], ["Sn", 0.5527, 0.9883, 0.8796], ["Sn", 0.3972, 0.4262, 0.9285], ["O", 0.9764, 0.5312, 0.7254], ["O", 0.7691, 0.5958, 0.7447], ["O", 0.8331, 0.772, 0.8705], ["O", 0.4062, 0.9423, 0.9126], ["N", 0.2212, 0.3876, 0.9028], ["Sn", 0.633, 0.0016, 0.7163], ["O", 0.7731, 0.4713, 0.6886], ["Sn", 0.5006, 0.1596, 0.9339], ["O", 0.0044, 0.0068, 0.6404], ["Sn", 0.9984, 0.165, 0.6735], ["Al", 0.5569, 0.2454, 0.7708], ["O", 0.6379, 0.3127, 0.962], ["N", 0.464, 0.0519, 0.8475], ["O", 0.4576, 0.2782, 0.6926], ["O", 0.3788, 0.5295, 0.797], ["O", 0.2108, 0.2912, 0.7001], ["Al", 0.344, 0.8357, 0.6646], ["O", 0.0309, 0.0626, 0.8601], ["O", 0.1811, 0.8464, 0.9615], ["O", 0.4915, 0.8041, 0.7406], ["O", 0.9185, 0.5944, 0.7958], ["Sn", 0.1531, 0.9705, 0.6649], ["O", 0.839, 0.153, 0.9637], ["Al", 0.8714, 0.8893, 0.709], ["O", 0.1857, 0.9827, 0.8125], ["Sn", 0.098, 0.4388, 0.9329], ["O", 0.6781, 0.1992, 0.7962], ["O", 0.1605, 0.3196, 0.6429], ["O", 0.8393, 0.6701, 0.6384], ["O", 0.3178, 0.1415, 0.9632], ["Sn", 0.4546, 0.426, 0.8212], ["O", 0.3376, 0.684, 0.9635], ["O", 0.8735, 0.8715, 0.7473], ["Al", 0.8287, 0.6461, 0.6749], ["Sn", 0.4357, 0.7263, 0.7824], ["Sn", 0.2462, 0.9524, 0.771], ["O", 0.9964, 0.4866, 0.9629], ["O", 0.9893, 0.1097, 0.8003], ["Sn", 0.0796, 0.5507, 0.7981], ["O", 0.6441, 0.2978, 0.6417], ["O", 0.3533, 0.6954, 0.6415], ["O", 0.6827, 0.8575, 0.6381], ["N", 0.0027, 0.9994, 0.9637], ["N", 0.4271, 0.2765, 0.9071], ["O", 0.8169, 0.6656, 0.9635], ["O", 0.1986, 0.6482, 0.9159], ["O", 0.6263, 0.848, 0.7993], ["O", 0.4784, 0.9979, 0.6411], ["O", 0.6595, 0.1822, 0.9045], ["Al", 0.8521, 0.0087, 0.9484], ["O", 0.3304, 0.7522, 0.8614], ["Al", 0.7838, 0.4653, 0.7277], ["O", 0.1896, 0.3575, 0.9631], ["O", 0.0468, 0.0236, 0.6949], ["Al", 0.1133, 0.1044, 0.8245], ["Al", 0.0626, 0.4293, 0.7306], ["O", 0.0029, 0.7701, 0.6899], ["Sn", 0.8203, 0.9491, 0.7824], ["N", 0.2668, 0.7672, 0.7943], ["Al", 0.85, 0.9459, 0.8761], ["Al", 0.0898, 0.7111, 0.7146], ["Sn", 0.5604, 0.7031, 0.665], ["Al", 0.688, 0.5965, 0.8841], ["O", 0.7707, 0.5075, 0.8976], ["N", 0.6322, 0.5475, 0.8448], ["O", 0.1794, 0.827, 0.6401], ["Sn", 0.1346, 0.585, 0.873], ["O", 0.2402, 0.5514, 0.741], ["O", 0.5005, 0.8412, 0.6873], ["O", 0.0827, 0.7874, 0.7497], ["O", 0.974, 0.4819, 0.642], ["O", 0.5126, 0.5245, 0.9653], ["Sn", 0.8517, 0.6646, 0.8338], ["Al", 0.4811, 0.1487, 0.6668], ["Al", 0.6069, 0.2181, 0.8296], ["O", 0.4463, 0.0626, 0.757], ["O", 0.8091, 0.0106, 0.6976], ["Al", 0.6746, 0.676, 0.9487], ["O", 0.4809, 0.9928, 0.9636], ["N", 0.5166, 0.5184, 0.642], ["Sn", 0.3575, 0.3629, 0.666], ["O", 0.0997, 0.4725, 0.8352], ["O", 0.2715, 0.2619, 0.8403], ["O", 0.5092, 0.2824, 0.8072], ["O", 0.6392, 0.1583, 0.6897], ["O", 0.5894, 0.6191, 0.9137], ["Al", 0.3121, 0.8058, 0.9407], ["O", 0.9705, 0.4116, 0.8958], ["Al", 0.3617, 0.6719, 0.7139], ["O", 0.7683, 0.0745, 0.7531], ["O", 0.9914, 0.374, 0.7688], ["O", 0.7385, 0.733, 0.6896], ["Al", 0.8045, 0.2394, 0.7695]]}, "definitions": "The barrier for holes is the channel's valence edge less the insulator's, and that for electrons is the insulator's conduction edge less the channel's. By our own rule, the glass's valence edge passes over one filled level for every 20 anions, which in oxides usually puts it 0.2 to 0.7 eV under the highest, and with nitrogen can put it further. Its conduction edge passes over up to as many empty levels that are spread over fewer than ten atoms.", "notes_on_the_results": {"known_limit": "Against 12 measured cases on GaN and SiC, ten of this method's conduction edges were within about 0.8 eV, as often high as low. MgO's was about 3 eV too low, and that of an oxide of Al and Ti 1.5 eV too high. So a change in the barrier for electrons between insulators was no better than predicting none. "}, "run_times": ["r²SCAN and HSE06 on the channel's crystal (8 atoms): 8 s on 16 vCPUs (Intel Xeon).", "melt, quench and vibrations of the glass with PET-MAD, 6 runs (117 atoms): 1,388 to 1,760 s each on 4 vCPUs (AMD EPYC, Intel Xeon).", "r²SCAN relaxation of the glass in the DFT code, 6 runs (117 atoms): 97 to 1,505 s each on 16 vCPUs (AMD EPYC, Intel Xeon).", "levels of the glass in the DFT code, once with HSE06 and twice with dielectric-dependent PBE0, 6 runs (117 atoms): 240 to 433 s each on 16 vCPUs (AMD EPYC).", "melt and quench of the insulator on the channel with PET-MAD, 10 runs (286 atoms): 706 to 1,508 s each on 16 vCPUs (AMD EPYC, Intel Xeon).", "r²SCAN relaxation of the stack in the DFT code, 10 runs (382 atoms): 201 to 907 s each on 16 vCPUs (AMD EPYC, Intel Xeon)."]}